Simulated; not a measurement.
{"material": "amorphous Hf₄₀Ta₂₃Te₃₇ oxide", "family": "optical oxide films and glasses", "design": {"base": "Hf", "second": "Ta", "second_percent": 23, "third": "Te", "third_percent": 37, "fourth": null, "fourth_percent": 0}, "nominal_atomic_percent": {"Hf": 12.84, "O": 67.9, "Ta": 7.38, "Te": 11.88}, "method": "One cell of this glass, which learned potentials quenched from the melt and DFT then relaxed. One cell's values scatter about the glass's. Springs kept the hot anions from pairing. So fast a quench leaves more disorder than a real glass has, and the composition may really crystallise or unmix. VASP then calculated the cells in r²SCAN+rVV10 at one k-point, without spin. A cell counts as relaxed if no force is over 0.15 eV/Å. A learned potential proposes how the ions follow a strain or a field, and directions in which it slides are pinned. That can leave one cell's modulus a fifth too high. The moduli are Voigt's averages, an upper bound. Neighbours are counted within 1.32 times the cation's usual distance to its three nearest anions, and their means are over the cations. The mean bond length averages each kind of bond's median. The formation energy is from the elements' crystals and molecules, whose runs had their own cutoff and k-meshes, with no correction. The electrons' responses are plain r²SCAN's. The spectrum is of independent electrons on a finer mesh, with the empty bands raised by HSE06's shift. Tauc's line is fitted where α is 30,000 to 200,000 per cm, and no gap is given where it ends well below the cells' lowest transitions. The index is at 633 nm, from ε∞ in a finite field, with that spectrum's dispersion.", "check_against_measurements": {"summary": "Against measurements on dense films and bulk glasses of oxides and oxynitrides, this method's mean error, and its root-mean-square error in a change, were: density 1% low and 5% (45 cases); Young's modulus 18% low and 21% (29 cases); index 1% high and 3% (34 cases); dielectric constant κ 3% low and 37% (76 cases); Tauc gap 13% low and 23% (31 cases, and 1 with no value). Over amorphous materials of all sorts, they were 1% high and 2% for 50 bond lengths, and 1% high and 13% for 53 coordination numbers. No formation energy or thermal conductivity was compared.", "properties": {"density": {"bar": "met", "least_change_taken_as_resolved": "12%"}, "Young's modulus": {"bar": "missed, with an error in a change of 21% (23% among films), against a bar of 11% and 64% for predicting no change", "least_change_taken_as_resolved": "26%"}, "refractive index": {"bar": "missed, with an error in a change of 4.1% among films, against a bar of 3.5% and 19% for predicting no change", "least_change_taken_as_resolved": "7%"}, "dielectric constant κ": {"bar": "missed, with an error in a change of 37% (45% among films), against a bar of 15% and 90% for predicting no change", "least_change_taken_as_resolved": "57%"}, "Tauc gap": {"bar": "missed, with an error in a change of 23%, against a bar of 9% and 39% for predicting no change", "least_change_taken_as_resolved": "26%"}, "mean bond length": {"bar": "missed, with an error in a change of 2.7% among films, against a bar of 2% and 22% for predicting no change", "least_change_taken_as_resolved": "4%"}, "mean coordination number": {"bar": "missed, with an error in a change of 13% (15% among films), against a bar of 10% and 69% for predicting no change", "least_change_taken_as_resolved": "17%"}}}, "atoms_in_the_cell": {"Hf": 13, "O": 70, "Ta": 8, "Te": 12}, "density_g_per_cm3": 7.261, "youngs_modulus_gpa": 79.563, "mean_coordination": 5.182, "mean_bond_length_angstrom": 2.029, "formation_energy_ev_per_atom": -2.631, "static_dielectric_constant": 17.617, "refractive_index": 2.078, "tauc_gap_ev": 4.319, "bulk_modulus_gpa": 64.25, "shear_modulus_gpa": 30.752, "electronic_dielectric_constant": 4.143, "hse06_gap_between_levels_at_gamma_ev": 4.447, "failures": [], "structure_from_the_learned_potential": {"cubic_cell_side_angstrom": 11.359, "positions_angstrom": {"Hf": [[4.705, 0.943, 0.774], [2.025, 2.558, 7.798], [10.634, 0.906, 8.095], [9.774, 10.171, 10.552], [2.81, 5.554, 8.675], [1.318, 7.574, 10.933], [7.986, 9.034, 5.095], [1.53, 10.24, 9.18], [6.424, 2.486, 3.064], [10.997, 5.423, 6.822], [9.478, 7.533, 2.147], [6.935, 10.988, 8.723], [5.605, 6.363, 1.868]], "O": [[6.124, 2.414, 0.772], [2.752, 3.267, 5.951], [5.54, 1.069, 9.716], [8.244, 7.161, 3.952], [7.36, 7.526, 1.485], [4.684, 1.431, 2.712], [2.458, 7.882, 1.242], [3.949, 5.347, 1.489], [8.972, 11.277, 8.998], [1.258, 2.656, 9.845], [7.578, 9.703, 10.273], [3.648, 3.468, 8.84], [6.318, 3.634, 9.868], [3.232, 10.687, 1.565], [1.067, 9.502, 2.954], [11.321, 0.182, 10.027], [6.024, 4.1, 7.436], [11.07, 7.348, 6.998], [5.257, 10.461, 0.2], [1.395, 0.681, 8.001], [9.892, 9.346, 5.591], [0.146, 9.072, 10.265], [7.333, 10.401, 6.823], [6.539, 4.474, 2.326], [4.085, 1.607, 7.16], [9.518, 1.003, 6.345], [11.232, 10.046, 7.767], [5.367, 6.467, 3.937], [9.235, 8.337, 0.146], [6.466, 5.564, 0.071], [9.6, 11.105, 0.886], [4.67, 8.276, 2.284], [5.042, 3.274, 4.517], [0.169, 2.416, 6.702], [8.899, 9.369, 2.953], [6.862, 1.487, 7.612], [0.947, 2.541, 3.911], [2.617, 0.169, 10.315], [3.201, 2.161, 0.348], [1.379, 5.533, 2.48], [8.744, 4.222, 10.729], [1.975, 5.497, 10.949], [5.363, 7.822, 11.296], [4.463, 8.184, 6.238], [0.898, 11.342, 5.106], [10.06, 1.084, 3.462], [9.413, 5.153, 5.604], [9.783, 5.147, 8.437], [7.559, 7.299, 6.397], [7.21, 0.664, 2.303], [1.165, 4.477, 8.003], [6.124, 9.137, 4.392], [9.947, 2.503, 9.087], [7.743, 2.425, 4.638], [2.802, 8.991, 10.442], [5.742, 0.802, 5.178], [2.621, 9.527, 7.648], [2.626, 7.344, 4.136], [8.503, 2.96, 1.787], [4.757, 6.032, 9.121], [0.912, 5.24, 5.27], [11.345, 7.408, 1.163], [11.154, 3.525, 0.97], [3.225, 5.816, 6.724], [9.309, 5.511, 1.862], [5.309, 9.726, 8.562], [10.924, 7.399, 3.646], [8.084, 11.023, 4.523], [1.68, 7.068, 9.024], [3.455, 9.955, 4.305]], "Ta": [[4.559, 8.158, 4.261], [7.237, 3.907, 0.482], [4.049, 9.086, 0.557], [7.634, 0.958, 5.825], [11.273, 1.531, 4.949], [8.839, 11.262, 2.625], [1.216, 7.497, 2.812], [5.297, 2.461, 8.476]], "Te": [[10.083, 3.877, 2.444], [1.465, 1.376, 11.194], [10.457, 4.116, 9.883], [2.753, 5.039, 5.082], [2.305, 4.488, 1.193], [4.088, 1.752, 5.066], [4.323, 9.919, 6.965], [2.244, 10.929, 3.258], [0.226, 8.998, 6.207], [7.687, 5.836, 5.205], [6.442, 5.31, 8.858], [7.381, 7.86, 10.929]]}}, "structure_relaxed_by_dft": {"cubic_cell_side_angstrom": 11.365, "positions_angstrom": {"Hf": [[4.677, 0.937, 0.765], [2.033, 2.553, 7.806], [10.645, 0.894, 8.097], [9.785, 10.177, 10.56], [2.796, 5.554, 8.689], [1.311, 7.572, 10.938], [7.99, 9.035, 5.085], [1.546, 10.24, 9.191], [6.435, 2.484, 3.054], [11.004, 5.445, 6.827], [9.488, 7.522, 2.143], [6.937, 11.0, 8.741], [5.627, 6.379, 1.853]], "O": [[6.115, 2.403, 0.789], [2.757, 3.272, 5.945], [5.545, 1.069, 9.732], [8.25, 7.145, 3.957], [7.37, 7.548, 1.468], [4.686, 1.431, 2.719], [2.46, 7.892, 1.238], [3.969, 5.367, 1.453], [8.979, 11.265, 8.99], [1.263, 2.647, 9.85], [7.576, 9.734, 10.32], [3.64, 3.47, 8.844], [6.288, 3.631, 9.903], [3.229, 10.686, 1.563], [1.071, 9.531, 2.92], [11.326, 0.179, 10.029], [6.019, 4.102, 7.48], [11.039, 7.374, 7.014], [5.262, 10.477, 0.186], [1.412, 0.678, 8.026], [9.9, 9.381, 5.591], [0.152, 9.083, 10.275], [7.338, 10.417, 6.825], [6.54, 4.483, 2.307], [4.078, 1.609, 7.163], [9.529, 1.009, 6.339], [11.245, 10.05, 7.772], [5.376, 6.487, 3.92], [9.245, 8.345, 0.142], [6.487, 5.579, 0.041], [9.618, 11.122, 0.886], [4.672, 8.283, 2.271], [5.053, 3.259, 4.524], [0.184, 2.387, 6.714], [8.904, 9.358, 2.946], [6.862, 1.488, 7.619], [0.943, 2.538, 3.923], [2.597, 0.169, 10.367], [3.154, 2.159, 0.384], [1.41, 5.556, 2.484], [8.742, 4.207, 10.72], [1.985, 5.493, 10.969], [5.384, 7.836, 11.294], [4.467, 8.201, 6.231], [0.908, 11.331, 5.092], [10.075, 1.067, 3.449], [9.422, 5.165, 5.605], [9.791, 5.131, 8.437], [7.585, 7.308, 6.398], [7.204, 0.655, 2.302], [1.16, 4.479, 8.002], [6.135, 9.159, 4.384], [9.963, 2.493, 9.095], [7.74, 2.417, 4.633], [2.802, 8.99, 10.435], [5.74, 0.791, 5.204], [2.641, 9.542, 7.651], [2.636, 7.374, 4.132], [8.492, 2.948, 1.795], [4.742, 6.019, 9.158], [0.934, 5.268, 5.299], [11.348, 7.4, 1.161], [11.143, 3.492, 0.98], [3.244, 5.811, 6.738], [9.313, 5.495, 1.863], [5.318, 9.732, 8.56], [10.932, 7.418, 3.649], [8.091, 11.024, 4.52], [1.655, 7.069, 9.023], [3.463, 9.983, 4.275]], "Ta": [[4.557, 8.179, 4.243], [7.227, 3.898, 0.472], [4.053, 9.096, 0.545], [7.639, 0.946, 5.832], [11.274, 1.514, 4.955], [8.837, 11.256, 2.624], [1.228, 7.524, 2.811], [5.296, 2.462, 8.475]], "Te": [[10.071, 3.859, 2.442], [1.424, 1.38, 11.215], [10.45, 4.109, 9.88], [2.768, 5.029, 5.109], [2.326, 4.507, 1.21], [4.102, 1.736, 5.05], [4.335, 9.923, 6.967], [2.238, 10.952, 3.249], [0.21, 9.005, 6.213], [7.695, 5.842, 5.223], [6.427, 5.31, 8.909], [7.398, 7.883, 10.923]]}}, "run_times": ["melt and quench on the learned potential PET-MAD-S 1.6 (with VASP's single points, to correct its pressure), 6 runs (96 to 103 atoms): 6,931 to 12,001 s each on 4 vCPUs (AMD EPYC).", "r²SCAN+rVV10 relaxation in VASP, 6 runs (96 to 103 atoms): 435 to 1,520 s each on 16 vCPUs (AMD EPYC).", "r²SCAN response to a field in VASP, 4 runs (96 to 103 atoms): 995 to 2,765 s each on 16 vCPUs (AMD EPYC, Intel Xeon).", "r²SCAN+rVV10 force constants in VASP, 4 runs (96 to 103 atoms): 605 to 895 s each on 16 vCPUs (AMD EPYC, Intel Xeon).", "r²SCAN+rVV10 elastic constants in VASP, 6 runs (96 to 103 atoms): 1,066 to 1,827 s each on 16 vCPUs (AMD EPYC).", "HSE06 levels in VASP, 4 runs (96 to 103 atoms): 241 to 293 s each on 16 vCPUs (AMD EPYC, Intel Xeon).", "r²SCAN optical spectrum in VASP, 4 runs (96 to 103 atoms): 460 to 1,073 s each on 16 vCPUs (AMD EPYC, Intel Xeon)."]}